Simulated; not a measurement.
{"formula": "Ca2Pt4AlSi3", "space_group": "P-4m2", "property": "electric field gradients and quadrupole couplings", "method": {"name": "r²SCAN", "program": "dft", "known_error": "These runs use's own PAW data, which differ from the ground state's."}, "notes": ["The gradients are for atoms at rest. Vzz is the tensor's principal value of largest size. A coupling is the size of eQVzz/h, for the isotope's tabulated quadrupole moment Q (Stone, IAEA, INDC(NDS)-0833, 2021). A site's number counts its element's sites in the structure's order.", "Spin–orbit coupling is left out, which can move the gradients at and beside Pt. In our tests it moved some heavy elements' by next to nothing, and Bi's in Bi₂Se₃ by over half."], "caution": "Some of these results are doubtful; see the notes after them.", "structure": {"cell": {"a": 4.154, "c": 10.185}, "sites": [["Ca", "2g", 0, 0.5, 0.2496], ["Pt", "1a", 0, 0, 0], ["Pt", "1b", 0.5, 0.5, 0], ["Pt", "2g", 0, 0.5, 0.6354], ["Al", "1c", 0.5, 0.5, 0.5], ["Si", "1d", 0, 0, 0.5], ["Si", "2g", 0, 0.5, 0.8695]], "relaxed_in": "r²SCAN", "starting_structure": "a calculated one from the Alexandria database"}, "values": {"sites": {"Ca": {"Vzz_1e21_V_per_m2": 1.48, "asymmetry": 0.31, "isotope": "43Ca", "quadrupole_coupling_size_MHz": 1.46, "highest_NQR_line_MHz": 0.309}, "Pt1": {"Vzz_1e21_V_per_m2": 3.26, "asymmetry": 0.0, "Vzz_axis": "along c"}, "Pt2": {"Vzz_1e21_V_per_m2": 3.54, "asymmetry": 0.0, "Vzz_axis": "along c"}, "Pt3": {"Vzz_1e21_V_per_m2": 14.6, "asymmetry": 0.11, "Vzz_axis": "at right angles to c"}, "Al": {"Vzz_1e21_V_per_m2": -1.18, "asymmetry": 0.0, "isotope": "27Al", "quadrupole_coupling_size_MHz": 4.17, "highest_NQR_line_MHz": 1.25}, "Si1": {"Vzz_1e21_V_per_m2": -1.09, "asymmetry": 0.0}, "Si2": {"Vzz_1e21_V_per_m2": -1.68, "asymmetry": 0.24}}}, "ground_state": {"method": "r²SCAN", "program": "dft", "energy_above_hull_meV_per_atom": 0, "magnetic_order": "none"}, "notes_on_the_results": {"notes": ["At Pt2, a coarser mesh of k-points changes the gradient by 11%.", "By Löwdin's projections in the DFT code, Pt1's d orbitals hold 8.99 electrons, and dxy + dx²−y² − (dxz + dyz)/2 − dz² is −0.07, with z along the axis of Vzz; Pt2's d orbitals hold 8.99 electrons, and dxy + dx²−y² − (dxz + dyz)/2 − dz² is −0.06, with z along the axis of Vzz; Pt3's d orbitals hold 9.02 electrons, and dxy + dx²−y² − (dxz + dyz)/2 − dz² is −0.03, with z along the axis of Vzz. These counts move charge from anions to cations, so they compare only between sites with like neighbours, and to about 0.03 electron. A positive imbalance makes Vzz more positive, but uneven p orbitals, which aren't counted, often outweigh it.", "The gradient at Pt1, Pt2 and Pt3 is what is left of large parts that cancel.", "At Ca, Al, Si1 and Si2, a coarser mesh of k-points may change the gradient by up to a quarter, or by 0.04 × 10²¹ V/m² where it is small.", "We haven't compared a gradient at Pt1, Pt2 and Pt3 with measurement, so the known error doesn't cover it."]}, "run_times": {"this_property": ["r²SCAN single point with electric field gradients (10 atoms, 2,250 k-points): 2.6 min on 4 vCPUs (Intel Xeon).", "r²SCAN single point with electric field gradients on a coarser k-mesh as a check (10 atoms, 1,024 k-points): 95 s on 4 vCPUs (Intel Xeon).", "r²SCAN single point (10 atoms, 486 k-points): 37 s on 4 vCPUs (AMD EPYC).", "Together these used 19 vCPU-minutes."]}}